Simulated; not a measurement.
{"formula": "TiPtSi", "space_group": "Pnma", "property": "surface energy and work function", "of": {"face": "(0 0 1)", "termination": "Pt, with Si at 0.43 Å beneath it as cut"}, "method": {"name": "r²SCAN on a slab", "program": "dft", "known_error": "In our r²SCAN tests, work functions were 0.2 eV too low on average and up to 0.7 (37 faces of 16 crystals), and five elements' mean surface energies within 21% of measurement; compounds' are untested."}, "notes": ["The surface stress is rough: in our test on one face of a metal, it went from 0.8 to 1.9 N/m with the mesh and the thickness.", "The slab is bare and stoichiometric. A learned potential (PET-OMat) chose its cut and starting positions, from which r²SCAN relaxed it. A reconstruction may have been missed, and no other thickness was tried.", "The values leave out spin–orbit coupling."], "caution": "The crystal's structure or ground state is in some doubt; see the notes after the results.", "structure": {"cell": {"a": 6.352, "b": 3.792, "c": 7.346}, "sites": [["Ti", "4c", 0.0267, 0.25, 0.1739], ["Pt", "4c", 0.1478, 0.25, 0.5657], ["Si", "4c", 0.258, 0.25, 0.8763]], "relaxed_in": "r²SCAN", "starting_structure": "a calculated one from the Materials Project", "slab": {"atoms": 24, "thickness_A": 14.7, "surface_cell": {"a": 3.79, "b": 6.35, "gamma": 90.0}}}, "values": {"surface_energy_J_per_m2": 2.42, "work_function_eV": 4.49, "tensile_surface_stress_averaged_over_directions_N_per_m": 2.6, "outer_atoms_move_out_from_slab_middle_A": {"Pt": -0.2}}, "ground_state": {"method": "r²SCAN", "program": "dft", "energy_above_hull_meV_per_atom": 0, "magnetic_order": "none"}, "notes_on_the_results": {"notes": ["The cut breaks 16.6 Pt–Si (2.43 Å), 16.6 Ti–Pt (2.98 Å), 8.3 Pt–Pt (2.84 Å), 8.3 Ti–Si (2.63 Å) and 8.3 Ti–Ti (3.20 Å) bonds per nm², for the two new faces together.", "Another cut of this face gives 2.45 J/m².", "The remaining notes are on the crystal's structure and ground state.", "The ground state's bands, in r²SCAN, touch or overlap only slightly, and that functional can close a real gap."]}, "run_times": {"this_property": ["The learned potential PET-OMat, first guess at the structure, which DFT may not use (12 atoms): 9 s on 4 vCPUs (Intel Xeon).", "The learned potential PET-OMat, screening and relaxations of candidate slabs, 3 runs (at most 112 atoms): from 45 s (1 face) to 3.8 min (13 faces) on 16 vCPUs, summing to 5.7 min.", "r²SCAN relaxation in a fixed cell (60 atoms, 20 k-points, cell with vacuum, 5 steps): 5 s on one H100 GPU.", "r²SCAN relaxation in a fixed cell (24 atoms, 50 k-points, cell with vacuum, 5 steps): 61 s on 4 vCPUs (Intel Xeon 6975P-C).", "r²SCAN single point, 2 runs (cell with vacuum): 17 s (24 atoms, 120 k-points) and 85 s (60 atoms, 48 k-points) on 16 vCPUs.", "r²SCAN single point, 2 runs (12 atoms): 30 s (1,320 k-points) and 1.7 min (1,296 k-points) on 4 vCPUs.", "r²SCAN relaxation in a fixed cell, 2 runs (24 atoms, 60 k-points, cell with vacuum, 5 steps): 29 to 31 s each on 16 vCPUs (AMD EPYC).", "r²SCAN single point, 3 runs: from 11 s (12 atoms, 1,215 k-points) to 28 s (24 atoms, 135 k-points, cell with vacuum) on 16 vCPUs (AMD EPYC), summing to 59 s.", "Together these used 2.7 vCPU-hours and 5 s of an H100.", "These runs were for 4 cuts of its faces together."]}}